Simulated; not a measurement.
{"material": "amorphous Ga₀.₆La₀.₄O₁.₅ on GaN", "family": "amorphous insulators on GaN and silicon carbide", "design": {"channel": "GaN", "host": "Ga", "guest": "La", "share": 0.4, "nitrogen": 0}, "what": "one cell of amorphous Ga₀.₆La₀.₄O₁.₅", "formula": "Ga25La17O63", "method": "Quenched from the melt with the learned potential PET-MAD, which also gave the vibrations, and relaxed with its cell in r²SCAN (our DFT code). The gap with vibrations is from one snapshot, so its difference from the gap at rest is noisy. A gap is at Γ. It passes over one filled level for every 20 anions, and up to as many empty ones that are spread over fewer than ten atoms. The optical permittivity is from r²SCAN in VASP.", "check_against_measurements": {"summary": "Barriers for holes were compared with 18 photoemission values from three groups, mostly of simple oxides on GaN. A change of insulator within one group's values was 0.63 eV off, against 1.03 eV for predicting no change, but among the metal oxides alone it was hardly better than predicting no change. Barriers for electrons failed the same check (1.6 eV off, no better than no change), and oxynitrides, the interface's own dipole and the other properties are unchecked.", "properties": {"barrier for holes": {"bar": "missed, with an error in a change of 0.63 eV, where 0.5 was allowed and predicting no change gives 1.03", "least_change_taken_as_resolved": "0.65 eV"}}, "failed": {"barrier for electrons": "an error in a change of 1.63 eV, against a bar of 0.50 and 1.60 for predicting no change"}}, "known_limit": "Against 12 measured cases on GaN and SiC, ten of this method's conduction edges were within about 0.8 eV, as often high as low. MgO's was about 3 eV too low, and that of an oxide of Al and Ti 1.5 eV too high. So a change in the barrier for electrons between insulators was no better than predicting none.", "caveats": ["By our own rule, a cell is partly crystallised if its cations' strongest Bragg peak is over half a perfect crystal's. Glassy ones have 0.15 to 0.4 of it, and some lie between.", "The hybrid's gaps of these glasses can miss those of real films by about 2 eV either way. Silica's is 9.9 eV against a measured 8.9 (Afanas'ev and Stesmans, 2000), and MgO's barriers on GaN are 2.3 eV for holes and 0.1 for electrons, against a measured 1.2 and 2.8 (Supardan and colleagues, 2019)."], "quench_ps": 14.7, "partly_crystallised": false, "density_g_cm3": 5.423, "optical_permittivity_zz": 3.568, "gap_ev": {"r2scan": 3.557, "hse06": 4.611, "dielectric_dependent_pbe0": 5.632, "dielectric_dependent_pbe0_with_vibrations": 5.409}, "cations": {"Ga": {"anions_around": 4.28, "median_bond_angstrom": 1.86}, "La": {"anions_around": 6.765, "median_bond_angstrom": 2.492}}, "largest_force_left_ev_angstrom": 0.032, "structure_from_learned_potential": {"lattice_angstrom": [[11.629, 0.0, 0.0], [0.0, 11.629, 0.0], [0.0, 0.0, 11.629]], "sites_fractional": [["O", 0.5687, 0.8036, 0.7028], ["O", 0.7535, 0.4847, 0.5878], ["O", 0.1681, 0.5272, 0.1304], ["O", 0.1344, 0.538, 0.4339], ["O", 0.4831, 0.9776, 0.8824], ["O", 0.8312, 0.7797, 0.4715], ["La", 0.7877, 0.3318, 0.0623], ["La", 0.7197, 0.3706, 0.3915], ["Ga", 0.8169, 0.8486, 0.3253], ["O", 0.4969, 0.5966, 0.5902], ["Ga", 0.8245, 0.1249, 0.5732], ["O", 0.3053, 0.4354, 0.9311], ["O", 0.1315, 0.1254, 0.6515], ["La", 0.9789, 0.8995, 0.8856], ["La", 0.6122, 0.106, 0.2507], ["O", 0.8485, 0.7206, 0.2351], ["Ga", 0.4006, 0.2801, 0.7432], ["La", 0.3612, 0.2283, 0.4557], ["O", 0.5222, 0.3743, 0.7678], ["O", 0.4851, 0.1006, 0.0903], ["Ga", 0.5889, 0.4997, 0.2031], ["Ga", 0.0688, 0.3919, 0.4327], ["Ga", 0.9269, 0.1018, 0.3082], ["O", 0.1372, 0.7273, 0.2858], ["O", 0.3401, 0.8895, 0.3055], ["O", 0.9161, 0.4686, 0.4133], ["Ga", 0.0579, 0.1959, 0.9463], ["O", 0.7654, 0.9813, 0.5878], ["O", 0.6699, 0.1923, 0.9701], ["O", 0.1011, 0.0591, 0.8884], ["Ga", 0.2982, 0.9006, 0.457], ["O", 0.3844, 0.6082, 0.3511], ["O", 0.3111, 0.2432, 0.2449], ["O", 0.2747, 0.9464, 0.0353], ["La", 0.2753, 0.0289, 0.7805], ["O", 0.7548, 0.5014, 0.1686], ["Ga", 0.2204, 0.8141, 0.9675], ["O", 0.7168, 0.2283, 0.5311], ["O", 0.9366, 0.9443, 0.2941], ["Ga", 0.2291, 0.5627, 0.9941], ["O", 0.9027, 0.1901, 0.9664], ["O", 0.1529, 0.2698, 0.0492], ["O", 0.9535, 0.4619, 0.0443], ["La", 0.144, 0.9175, 0.2201], ["Ga", 0.1903, 0.4138, 0.8172], ["Ga", 0.081, 0.3972, 0.1039], ["Ga", 0.761, 0.6568, 0.1206], ["O", 0.6069, 0.6635, 0.1566], ["O", 0.286, 0.3824, 0.6978], ["O", 0.1344, 0.5619, 0.8575], ["La", 0.143, 0.7103, 0.664], ["O", 0.8218, 0.7751, 0.7319], ["Ga", 0.4324, 0.767, 0.6152], ["La", 0.6552, 0.8262, 0.8772], ["O", 0.529, 0.81, 0.4888], ["O", 0.0206, 0.9008, 0.6229], ["O", 0.5066, 0.0923, 0.4146], ["O", 0.4986, 0.8287, 0.0795], ["O", 0.9491, 0.112, 0.4738], ["O", 0.1785, 0.9996, 0.4298], ["O", 0.3212, 0.6894, 0.9874], ["O", 0.0779, 0.8094, 0.037], ["Ga", 0.8681, 0.861, 0.6057], ["Ga", 0.1565, 0.2351, 0.2692], ["O", 0.462, 0.5091, 0.1011], ["O", 0.6786, 0.9171, 0.2922], ["O", 0.33, 0.697, 0.7142], ["O", 0.8799, 0.1754, 0.7189], ["La", 0.4371, 0.5537, 0.79], ["O", 0.3607, 0.9239, 0.6049], ["Ga", 0.4838, 0.6651, 0.0447], ["La", 0.0003, 0.5914, 0.2589], ["O", 0.253, 0.7525, 0.5007], ["La", 0.7006, 0.332, 0.7179], ["O", 0.9773, 0.5897, 0.6713], ["O", 0.4923, 0.37, 0.4679], ["O", 0.5587, 0.6512, 0.9071], ["La", 0.5584, 0.013, 0.5921], ["La", 0.3952, 0.3046, 0.0804], ["O", 0.1758, 0.8462, 0.8171], ["O", 0.0534, 0.3633, 0.2581], ["Ga", 0.7869, 0.1241, 0.869], ["O", 0.7999, 0.9725, 0.8995], ["Ga", 0.2368, 0.6481, 0.3806], ["O", 0.596, 0.3315, 0.2112], ["O", 0.4044, 0.1541, 0.6491], ["O", 0.7854, 0.4222, 0.8719], ["O", 0.8081, 0.706, 0.9798], ["O", 0.6459, 0.1263, 0.7647], ["Ga", 0.4302, 0.9622, 0.0371], ["Ga", 0.4759, 0.5235, 0.4495], ["La", 0.5132, 0.7882, 0.2939], ["Ga", 0.9114, 0.4926, 0.5725], ["O", 0.0654, 0.1154, 0.2301], ["Ga", 0.5436, 0.1265, 0.8969], ["La", 0.6814, 0.6837, 0.5746], ["O", 0.1616, 0.2659, 0.4287], ["O", 0.3977, 0.2006, 0.8847], ["O", 0.6114, 0.5491, 0.3626], ["La", 0.9096, 0.5666, 0.8711], ["Ga", 0.0282, 0.2391, 0.6866], ["O", 0.9997, 0.3559, 0.5844], ["Ga", 0.0725, 0.0302, 0.5385], ["O", 0.8041, 0.1935, 0.2707], ["O", 0.0732, 0.308, 0.824]]}, "structure_after_r2scan": {"lattice_angstrom": [[11.594, -0.029, -0.057], [-0.029, 11.749, 0.112], [-0.057, 0.112, 11.493]], "sites_fractional": [["O", 0.5653, 0.8034, 0.7019], ["O", 0.7561, 0.4861, 0.5907], ["O", 0.1718, 0.5239, 0.1327], ["O", 0.1369, 0.5361, 0.433], ["O", 0.4814, 0.9813, 0.8777], ["O", 0.8234, 0.7851, 0.47], ["La", 0.7887, 0.3333, 0.0676], ["La", 0.7201, 0.3736, 0.3921], ["Ga", 0.8152, 0.8497, 0.3189], ["O", 0.4952, 0.5979, 0.5889], ["Ga", 0.8252, 0.1259, 0.5742], ["O", 0.3053, 0.4353, 0.9314], ["O", 0.1311, 0.1225, 0.6516], ["La", 0.9735, 0.8956, 0.8859], ["La", 0.6149, 0.105, 0.249], ["O", 0.8502, 0.7225, 0.2335], ["Ga", 0.4008, 0.2803, 0.7449], ["La", 0.3677, 0.2318, 0.4566], ["O", 0.5248, 0.3722, 0.7684], ["O", 0.4858, 0.095, 0.0878], ["Ga", 0.5895, 0.5025, 0.2015], ["Ga", 0.0727, 0.3903, 0.4322], ["Ga", 0.9271, 0.1026, 0.3043], ["O", 0.1353, 0.728, 0.2877], ["O", 0.3389, 0.8924, 0.3008], ["O", 0.9164, 0.4701, 0.4104], ["Ga", 0.0581, 0.1934, 0.9501], ["O", 0.7626, 0.9845, 0.5897], ["O", 0.6696, 0.1918, 0.9824], ["O", 0.0957, 0.0566, 0.8938], ["Ga", 0.299, 0.9013, 0.4546], ["O", 0.3848, 0.606, 0.3444], ["O", 0.3134, 0.2441, 0.2461], ["O", 0.2736, 0.9433, 0.0286], ["La", 0.2718, 0.0281, 0.7843], ["O", 0.7548, 0.5044, 0.1676], ["Ga", 0.2183, 0.8099, 0.967], ["O", 0.7195, 0.2309, 0.5311], ["O", 0.933, 0.9472, 0.2865], ["Ga", 0.2294, 0.5604, 0.9932], ["O", 0.9025, 0.1939, 0.9714], ["O", 0.1526, 0.2703, 0.0527], ["O", 0.9547, 0.4659, 0.0493], ["La", 0.1407, 0.917, 0.2175], ["Ga", 0.1898, 0.4127, 0.8157], ["Ga", 0.0827, 0.3967, 0.1056], ["Ga", 0.7608, 0.6589, 0.1192], ["O", 0.6065, 0.6651, 0.1555], ["O", 0.2878, 0.3831, 0.6976], ["O", 0.1319, 0.5576, 0.8567], ["La", 0.1423, 0.7124, 0.6614], ["O", 0.819, 0.7796, 0.7331], ["Ga", 0.4274, 0.7648, 0.6121], ["La", 0.653, 0.8277, 0.877], ["O", 0.5261, 0.8105, 0.4857], ["O", 0.018, 0.9, 0.6215], ["O", 0.5104, 0.0949, 0.4178], ["O", 0.4988, 0.8269, 0.0723], ["O", 0.9477, 0.1108, 0.4716], ["O", 0.1731, 0.9914, 0.4276], ["O", 0.3195, 0.6877, 0.9894], ["O", 0.0767, 0.8046, 0.0381], ["Ga", 0.8645, 0.8644, 0.6035], ["Ga", 0.1583, 0.2333, 0.2713], ["O", 0.4633, 0.5094, 0.097], ["O", 0.6761, 0.9164, 0.2824], ["O", 0.3286, 0.6926, 0.717], ["O", 0.8825, 0.1749, 0.7192], ["La", 0.439, 0.5497, 0.7901], ["O", 0.3579, 0.9235, 0.6057], ["Ga", 0.4826, 0.6655, 0.0417], ["La", 0.0, 0.5907, 0.2549], ["O", 0.2655, 0.7491, 0.4991], ["La", 0.7034, 0.3296, 0.7185], ["O", 0.9764, 0.5938, 0.6678], ["O", 0.4967, 0.3736, 0.4702], ["O", 0.56, 0.6506, 0.9051], ["La", 0.5554, 0.0121, 0.599], ["La", 0.3969, 0.3082, 0.0811], ["O", 0.173, 0.8445, 0.8154], ["O", 0.0538, 0.3594, 0.2607], ["Ga", 0.7849, 0.1233, 0.8814], ["O", 0.7982, 0.9726, 0.9125], ["Ga", 0.2386, 0.6466, 0.379], ["O", 0.5962, 0.3356, 0.2105], ["O", 0.405, 0.1552, 0.6525], ["O", 0.7868, 0.4225, 0.8728], ["O", 0.8097, 0.708, 0.9771], ["O", 0.6486, 0.128, 0.7739], ["Ga", 0.4288, 0.9596, 0.0339], ["Ga", 0.4774, 0.5253, 0.448], ["La", 0.5103, 0.7891, 0.2908], ["Ga", 0.9147, 0.493, 0.5705], ["O", 0.0675, 0.1152, 0.2297], ["Ga", 0.5422, 0.1282, 0.9053], ["La", 0.6808, 0.6839, 0.5766], ["O", 0.1659, 0.2642, 0.4322], ["O", 0.3966, 0.2031, 0.8894], ["O", 0.6133, 0.5507, 0.3622], ["La", 0.9083, 0.5675, 0.8709], ["Ga", 0.0299, 0.2368, 0.6857], ["O", 0.0043, 0.358, 0.5848], ["Ga", 0.072, 0.0297, 0.5374], ["O", 0.8046, 0.1953, 0.266], ["O", 0.0781, 0.3022, 0.8237]]}, "run_times": ["r²SCAN and HSE06 on the channel's crystal in our DFT code (4 atoms): 11 s on 16 vCPUs (Intel Xeon).", "melt, quench and vibrations of the glass with PET-MAD, 6 runs (105 atoms): 949 to 1,960 s each on 4 vCPUs (AMD EPYC, Intel Xeon).", "r²SCAN relaxation of the glass in our DFT code, 6 runs (105 atoms): 133 to 322 s each on 16 vCPUs (AMD EPYC).", "levels of the glass in our DFT code, once with HSE06 and twice with dielectric-dependent PBE0, 6 runs (105 atoms): 443 to 688 s each on 16 vCPUs (AMD EPYC, Intel Xeon).", "melt and quench of the insulator on the channel with PET-MAD, 10 runs (292 atoms): 711 to 6,301 s each on 16 vCPUs (AMD EPYC, Intel Xeon).", "r²SCAN relaxation of the stack in our DFT code, 10 runs (382 atoms): 344 to 1,364 s each on 16 vCPUs (AMD EPYC, Intel Xeon)."]}